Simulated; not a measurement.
{"formula": "Rb2C2O4", "space_group": "Pbam", "property": "orbital make-up of the electronic states", "method": {"name": "r²SCAN, with Löwdin's projections of the states", "program": "our DFT code", "known_error": "In our tests on 61 crystals, our DFT code and VASP agreed within 0.05 eV on a centre and 1 point on a share nine times in ten, but another choice of orbitals often changes a share by 10 to 60% of itself, and typically moves a centre by 0.1 eV, or by 0.3 for an early metal's d and 0.7 for a metal's p."}, "notes": ["Our DFT code projects the states on free atoms' orbitals, made orthogonal by Löwdin's method, and our own script averages over energy, so counts and shares are approximate.", "A shell's centre is the mean energy of the middle 80% of its filled states, over all its element's atoms, and its marks are the means around their 10% and 90% points. Its count includes its share of the bonds, so a formally empty shell has one too.", "Energies are from the valence-band top, and states are counted down to −12 eV, or −17 for Rb 4p. A shell may have gaps between its marks, so its centre is a mean and needn't be a level. Weight in a distant band can pull a mark far out, and the centre too.", "The shares of the highest filled and the lowest empty state are means over any states that are degenerate with them. Those within 0.3 eV can differ, since a flatter band nearby can outweigh that state.", "The rest of the states lies in shells that aren't named, such as most elements' outer s, or in no orbital, as between the atoms. Most metals' empty p shells aren't projected on, so their neighbours' counts and shares take in part of that weight.", "These states are calculated without spin–orbit coupling, which would split Rb 4p.", "The remaining notes are on the crystal's structure and ground state.", "The gap in r²SCAN is typically 20 to 30% too narrow, by our tests."], "caution": "Some of these results are doubtful; see the notes after them.", "structure": {"cell": {"a": 6.307, "b": 11.304, "c": 3.601}, "sites": [["Rb", "4g", 0.0957, 0.1514, 0], ["C", "4h", 0.0682, 0.4411, 0.5], ["O", "4h", 0.0325, 0.6549, 0.5], ["O", "4h", 0.2338, 0.9524, 0.5]], "relaxed_in": "r²SCAN", "starting_structure": "a calculated one from the Materials Project"}, "values": {"filled_shells": {"Rb 4p": {"electrons_per_atom": 6.0, "centre_eV": -9.19, "lower_mark_eV": -9.6, "upper_mark_eV": -8.6}, "C 2p": {"electrons_per_atom": 1.9, "centre_eV": -6.08, "lower_mark_eV": -10.3, "upper_mark_eV": -2.8}, "O 2p": {"electrons_per_atom": 4.8, "centre_eV": -2.91, "lower_mark_eV": -6.6, "upper_mark_eV": -0.2}}, "shares_within_0.3_eV_of_the_valence_band_top_percent": {"O 2p": 89, "C 2p": 5, "the rest": 6}, "shares_within_0.3_eV_of_the_conduction_band_bottom_percent": {"O 2p": 47, "C 2p": 45, "the rest": 9}, "shares_of_the_highest_filled_state_percent": {"O 2p": 84, "C 2p": 8, "the rest": 7}, "shares_of_the_lowest_empty_state_percent": {"C 2p": 46, "O 2p": 42, "the rest": 13}}, "ground_state": {"method": "r²SCAN", "program": "our DFT code", "energy_above_hull_meV_per_atom": 29, "magnetic_order": "none"}, "notes_on_the_results": {"notes": ["What a shell has below the lowest energy that is counted, as in the 2s bands of N, O and F, is left out, so its count can be short. That limit may run through a band here, so the marks and centres of C 2p may depend on it.", "The highest energy at which Rb 4p holds most of the states is −8.61 eV, and the next band begins 1.65 eV above that."]}, "run_times": {"this_property": ["Our DFT code, r²SCAN single point with density of states (16 atoms, 84 k-points, 675-point k-mesh for the density of states): 17 s on 16 vCPUs (AMD EPYC)."]}}